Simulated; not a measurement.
{"formula": "LiDyW2O8", "space_group": "P2/c", "property": "electronic permittivity and Born charges", "method": {"name": "HSE06 perturbation theory, with the ions held, on the structure from r²SCAN", "program": "our DFT code", "known_error": "In our tests of HSE06 on 19 crystals without moments, the electronic permittivity was typically 2% from the measured one, and at worst 35% too low, but no tested crystal had 4f in the core."}, "notes": ["The indices and the reflectance, at normal incidence, hold well below the gap and above the vibrations, and the polarisability is by Clausius and Mossotti's relation. A single permittivity is a mean over directions, and the single index and the reflectance follow from the mean electronic permittivity. The principal indices are listed lowest first, and the birefringence is their spread.", "Tensors have x along a and y in the plane of a and b, and a Born tensor is that of the atom at its site's listed position, with a row for each direction of the field. An element's sites are numbered in the structure's order.", "The structure's stability wasn't tested in HSE06.", "The values leave out spin–orbit coupling.", "The remaining notes are on the crystal's structure and ground state.", "Dy is calculated as trivalent, with its 4f electrons held in the core, so their moment and levels are left out. Its PAW file is pslibrary's, regenerated with an added f projector that was set by agreement with VASP.", "The gap in r²SCAN is usually too narrow, but the 4f levels that are left out, above all Pr's and Tb's, can really lie inside a wide gap, and make the real one narrower still.", "The ground state's values with spin–orbit coupling are our DFT code's without it, plus the changes that VASP finds in r²SCAN, since our DFT code can't add it with our PAW files that hold 4f electrons in the core."], "values": {"electronic_permittivity": 3.86, "refractive_index": 1.97, "principal_refractive_indices": [1.941, 1.945, 2.009], "birefringence": 0.068, "reflectance_below_the_gap": 0.106, "electronic_polarisability_Å3_per_formula_unit": 16.9, "electronic_permittivity_tensor": [[4.0, 0, -0.09], [0, 3.77, 0], [-0.09, 0, 3.82]], "born_charges_e": [{"site": "Li", "mean": 1.34, "tensor": [[1.44, 0, 0.05], [0, 1.0, 0], [-0.07, 0, 1.58]]}, {"site": "Dy", "mean": 4.52, "tensor": [[3.69, 0, -0.26], [0, 4.2, 0], [-0.22, 0, 5.67]]}, {"site": "W", "mean": 5.58, "tensor": [[6.41, 0.12, -0.33], [-0.34, 5.46, 0.09], [-0.17, -0.33, 4.87]]}, {"site": "O1", "mean": -2.37, "tensor": [[-3.0, 0.77, -0.98], [0.56, -2.04, -0.46], [-0.88, -0.62, -2.08]]}, {"site": "O2", "mean": -2.06, "tensor": [[-1.41, 0.38, 0.63], [0.49, -2.54, -1.47], [0.5, -1.31, -2.25]]}, {"site": "O3", "mean": -2.08, "tensor": [[-1.86, -0.43, 1.26], [-0.56, -1.84, 1.04], [1.16, 0.88, -2.53]]}, {"site": "O4", "mean": -2.0, "tensor": [[-2.71, -0.96, -0.49], [-0.86, -1.65, -0.08], [-0.48, -0.1, -1.64]]}]}, "structure": {"cell": {"a": 4.983, "b": 5.837, "c": 10.857, "beta": 113.33}, "sites": [["Li", "2e", 0, 0.2567, 0.25], ["Dy", "2f", 0.5, 0.6968, 0.25], ["W", "4g", 0.2659, 0.1817, 0.0185], ["O", "4g", 0.1445, 0.1089, 0.5946], ["O", "4g", 0.2259, 0.3724, 0.1374], ["O", "4g", 0.2893, 0.3711, 0.894], ["O", "4g", 0.3561, 0.0832, 0.3854]], "relaxed_in": "r²SCAN", "starting_structure": "a calculated one from the Materials Project"}, "ground_state": {"method": "r²SCAN", "program": "our DFT code", "energy_above_hull_meV_per_atom": 0, "magnetic_order_without_4f_moments": "none"}, "run_times": {"this_property": ["Our DFT code, HSE06 single point (24 atoms, 12 k-points): 54 s on 16 vCPUs (AMD EPYC).", "Our DFT code, HSE06 DFPT permittivity and Born charges with their ground state (24 atoms, 12 k-points): 5.5 min on 16 vCPUs (AMD EPYC).", "Together these used 1.7 vCPU-hours."]}}